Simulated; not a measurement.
{"formula": "La3AuSiSe7", "space_group": "P6_3", "property": "Mössbauer parameters", "of": {"nucleus": "197Au"}, "method": {"name": "r²SCAN+rVV10", "program": "dft", "known_error": "Those of linear gold(I) were 11 to 38% too small, and those of square-planar gold(III) up to 1.9 mm/s off, most of all where the measured one is near zero."}, "notes": ["Spin–orbit coupling is left out, which can move the gradients at and beside Au. In our tests it moved some heavy elements' by next to nothing, and Bi's in Bi₂Se₃ by over half.", "The remaining notes are on the crystal's structure and ground state.", "The gap in r²SCAN+rVV10 is typically 20 to 30% too narrow, by our tests."], "values": {"sites": {"Au": {"isomer_shift_mm_per_s": null, "quadrupole_splitting_mm_per_s": 3.68, "Vzz_1e21_V_per_m2": 34.7, "asymmetry": 0, "Vzz_axis": "along c"}}}, "structure": {"cell": {"a": 10.784, "c": 6.115}, "sites": [["La", "6c", 0.1262, 0.3567, 0], ["Au", "2a", 0, 0, 0.4749], ["Si", "2b", "1/3", "2/3", 0.5894], ["Se", "2b", "1/3", "2/3", 0.2213], ["Se", "6c", 0.0935, 0.2671, 0.4873], ["Se", "6c", 0.1098, 0.5851, 0.7333]], "relaxed_in": "r²SCAN+rVV10", "starting_structure": "a guess, made by putting other elements into another crystal's structure, and relaxing or resizing it with learned potentials"}, "ground_state": {"method": "r²SCAN+rVV10", "program": "dft", "energy_above_hull_meV_per_atom": 0, "magnetic_order": "none"}, "notes_on_the_results": {"notes": ["The parameters are for atoms at rest. Velocities are for the γ ray of 77.3 keV. The splitting has the sign of eQVzz, for the ground level's tabulated quadrupole moment Q of +547 mb (Stone, IAEA, INDC(NDS)-0833, 2021).", "At Au the isomer shift comes out as +0.42 mm/s.", "By Löwdin's projections in the DFT code, Au's d orbitals hold 9.68 electrons, and dxy + dx²−y² − (dxz + dyz)/2 − dz² is −0.10, with z along the axis of Vzz. These counts move charge from anions to cations, so they compare only between sites with like neighbours, and to about 0.03 electron. A positive imbalance makes Vzz more positive, but uneven p orbitals, which aren't counted, often outweigh it.", "The isomer shift is against a source in Pt, from the density at the nucleus by a straight line that is fitted to the measured shifts of 12 sites. It misses those by nearly a fifth of their range, so the shift isn't given as a value."]}, "run_times": {"this_property": ["r²SCAN+rVV10 single point with electric field gradients (24 atoms, 96 k-points): 2.1 min on 4 vCPUs (Intel Xeon).", "r²SCAN+rVV10 single point (24 atoms, 96 k-points): 37 s on 16 vCPUs (AMD EPYC).", "Together these used 18 vCPU-minutes."]}}